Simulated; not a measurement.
{"material": "amorphous MgAl₂O₄", "defect": "B in place of Al", "method": "These results are calculated by density functional theory, in the hybrid HSE06 unless a key names another functional. The film is modelled by 6 periodic cells, with no surface, which were chosen from 8 for a low energy and a wide gap. First the learned potential PET-MAD-S 1.6 quenched them from the melt at about 60 K/ps, with springs to keep hot anions from pairing. r²SCAN then aged each by keeping whichever of over 100 local disturbances lowered it, and r²SCAN+rVV10 relaxed it to zero stress. Plain r²SCAN then relaxed its atoms once more. Each site is a random Al atom of a cell. The film only relaxes about the defect, and isn't melted or annealed with it, so an impurity that was there during growth may be bonded otherwise. Our plane-wave PAW DFT code relaxed each charge at fixed volume and spin, first in r²SCAN (500 eV) from distorted starts and from the neighbouring charges' structures, and then in HSE06 (450 eV) from the best of those, at the k-point (¼, ¼, ¼), with Γ too for the band edges. Spin–orbit coupling and zero-point motion are left out. Charged cells have Kumagai and Oba's correction, and vertical levels that of Gake et al., both in our own code, with the film's dielectric constants from perturbation theory in r²SCAN, at Γ in one to three of its cells.", "known_error": "In our tests, mostly on vacancies, H and main-group guests in oxides and nitrides, a site's thermodynamic level in HSE06 moved by 0.05 eV in VASP at the same structures (root mean square), by 0.2 in a cell four times as large, and by 0.2 with 60% more starts, which moved a mean of six sites by 0.1. Most hardly moved, and a few by 1 eV or more. Those starts moved HSE06's vertical levels by 0.4 eV, and formation energies in both HSE06 and r²SCAN by 0.2, apart from two sites in Si₃N₄. Where we compared them, HSE06's gaps of such cells lay from about 1.5 eV under measured ones (SiO₂ and AlN) to about 1 over (Nb₂O₅), so whether a level near an edge is in a real film's gap isn't settled.", "check_against_measurements": "In HSE06, eleven vertical levels in amorphous oxides were 0.9 eV from measured absorption, photoemission and detrapping energies (root mean square), which misses our bar of 0.6, though an absorption also has the attraction that these leave out. The error in a change was 1.2 eV, against 2.1 for predicting none. HSE06's thermodynamic levels in two silicate glasses failed against redox potentials in melts: under 80% of pairs were in order, and changes were worse than predicting none. A melt compensates each charge and these cells don't, and the errors follow the defect's charge, by about 1 eV for each unit.", "definitions": "A level is the Fermi level at which two relaxed charges are equal in energy, whatever barrier lies between them. A vertical level keeps the atoms of its first charge, and has no attraction between electron and hole. Each method's edges are its own highest filled and lowest empty levels of the same cell with nothing added. They can be tail states, and they and the film's own traps can lie on the miscoordinated atoms that a fast quench leaves. U is the level at which a charge gains an electron less that at which it loses one. It is given only at sites where every carrier is on or beside the defect, and the spin on the B changes in both steps with no bond between anions made or broken, so its mean needn't be the difference of the mean levels. A carrier counts as spread if under about half of it lies in a sphere of 15 atoms' volume. So small a cell can't hold a shallow, hydrogen-like state. A state with no unpaired electron is spin-restricted. Each method has its own state of each charge, which is the lowest that it found, except that one with a spread carrier has to be 0.7 eV lower to count, and one with a carrier trapped elsewhere 0.5 eV. Charges that weren't tried can be lower, as the film itself can trap further carriers. A bond is any contact within 0.45 Å of the covalent radii's sum that no third atom bridges at over 80°. Formation energies have the Fermi level at the method's own valence edge, and exchange atoms with α-rhombohedral B and fcc Al. They leave out what the glass itself gained, where undoing the defect shows a gain. If the B held all the change, its formal valence would be the charge plus 3.", "charges_tried": ["+1", "0", "−1"], "sites": 6, "levels": [{"charges": "+1/0", "above_valence_edge_in_hse06_ev": {"mean": 0.7, "standard_deviation": 0.19, "sites": 6}, "below_conduction_edge_in_hse06_ev": {"mean": 4.48, "standard_deviation": 0.28, "sites": 6}, "above_valence_edge_by_site_in_hse06_ev": [0.54, 0.54, 0.69, 0.84, 1.0, 0.57], "above_valence_edge_where_all_carriers_are_on_or_beside_the_defect_in_hse06_ev": {"mean": 0.69, "standard_deviation": 0.21, "sites": 2}, "above_valence_edge_in_r2scan_ev": {"mean": -0.02, "standard_deviation": 0.17, "sites": 6}, "notes_on_hse06": ["At 4 of the 6 sites a carrier lies mainly on the film's atoms beyond the defect's first neighbours at charge +1, in a trap that the film has anyway or that the defect made.", "At 2 of the 6 sites the spin changes on the atoms beside the B, and hardly on the B itself."]}, {"charges": "0/−1", "above_valence_edge_in_hse06_ev": {"mean": 5.5, "standard_deviation": 0.31, "sites": 6}, "below_conduction_edge_in_hse06_ev": {"mean": -0.32, "standard_deviation": 0.35, "sites": 6}, "above_valence_edge_by_site_in_hse06_ev": [5.57, 5.3, 5.91, 5.8, 5.17, 5.25], "above_valence_edge_where_all_carriers_are_on_or_beside_the_defect_in_hse06_ev": {"mean": 5.76, "standard_deviation": 0.17, "sites": 3}, "above_valence_edge_in_r2scan_ev": {"mean": 4.55, "standard_deviation": 0.3, "sites": 6}, "notes_on_hse06": ["At 5 of the 6 sites it lies above the conduction edge, so charge −1 is at best metastable.", "At 3 of the 6 sites a carrier lies mainly on the film's atoms beyond the defect's first neighbours at charge −1, in a trap that the film has anyway or that the defect made."]}], "vertical_levels": [{"from_charge": "+1", "to_charge": "0", "above_valence_edge_in_hse06_ev": {"mean": 2.51, "standard_deviation": 0.21, "sites": 2}, "below_conduction_edge_in_hse06_ev": {"mean": 2.7, "standard_deviation": 0.41, "sites": 2}, "above_valence_edge_by_site_in_hse06_ev": [null, 2.37, null, 2.66, null, null], "notes_on_hse06": ["At 4 of the 6 sites there is no value, as a carrier lay away from the defect, the orbital nearest the gap wasn't the defect's, the changed state wasn't found on it, or a calculation failed. The mean leaves such sites out."]}, {"from_charge": "−1", "to_charge": "0", "above_valence_edge_in_hse06_ev": {"mean": 3.32, "standard_deviation": 0.23, "sites": 3}, "below_conduction_edge_in_hse06_ev": {"mean": 1.86, "standard_deviation": 0.36, "sites": 3}, "above_valence_edge_by_site_in_hse06_ev": [3.06, null, 3.49, 3.42, null, null], "notes_on_hse06": ["At 3 of the 6 sites there is no value, as a carrier lay away from the defect, the orbital nearest the gap wasn't the defect's, the changed state wasn't found on it, or a calculation failed. The mean leaves such sites out."]}], "states_in_hse06": [{"charge": "+1", "sites_by_where_its_carriers_lie": {"some trapped elsewhere in the film": 4, "on or beside the defect": 2}, "sites_where_it_is_the_lowest_of_the_charges_tried_somewhere_in_the_gap": 6, "sites_by_unpaired_electrons": {"1": 6}, "sites_by_element_with_most_spin": {"O": 6}, "the_guests_spin_and_bonds_are_of": "the 2 of these sites with no carrier elsewhere", "spin_on_the_added_B_where_the_state_has_unpaired_electrons": {"mean": -0.01, "standard_deviation": 0.0, "sites": 2}, "bonds_of_the_added_B": {"O": {"mean_number": 4.0, "mean_length_angstrom": 1.48}}, "formation_energy_in_r2scan_ev": {"mean": 2.06, "standard_deviation": 0.62, "sites": 6}}, {"charge": "0", "sites_where_it_is_the_lowest_of_the_charges_tried_somewhere_in_the_gap": 6, "sites_by_unpaired_electrons": {"0": 6}, "bonds_of_the_added_B": {"O": {"mean_number": 3.7, "mean_length_angstrom": 1.47}}, "formation_energy_in_r2scan_ev": {"mean": 2.04, "standard_deviation": 0.61, "sites": 6}}, {"charge": "−1", "sites_by_where_its_carriers_lie": {"on or beside the defect": 3, "some trapped elsewhere in the film": 3}, "sites_where_it_is_the_lowest_of_the_charges_tried_somewhere_in_the_gap": 1, "sites_by_unpaired_electrons": {"1": 6}, "sites_by_element_with_most_spin": {"B": 3, "Al": 2, "Mg": 1}, "the_guests_spin_and_bonds_are_of": "the 3 of these sites with no carrier elsewhere", "spin_on_the_added_B_where_the_state_has_unpaired_electrons": {"mean": 0.42, "standard_deviation": 0.08, "sites": 3}, "bonds_of_the_added_B": {"O": {"mean_number": 3.0, "mean_length_angstrom": 1.45}}, "formation_energy_in_r2scan_ev": {"mean": 6.59, "standard_deviation": 0.73, "sites": 6}}], "film": {"cells": 6, "atoms_in_a_cell": {"Al": 30, "Mg": 15, "O": 60}, "atoms_of_all_its_cells_by_number_of_bonds_in_r2scan": {"Al": {"4": 115, "5": 57, "6": 8}, "Mg": {"4": 20, "5": 57, "6": 13}, "O": {"2": 4, "3": 202, "4": 148, "5": 6}}, "density_in_r2scan_rvv10_g_per_cm3": 3.08, "static_dielectric_constant_in_r2scan": 8.49, "electronic_dielectric_constant_in_r2scan": 2.8, "gap_in_hse06_ev": 5.17, "gap_in_r2scan_ev": 4.1, "cells_found_to_trap_one_hole_stably_with_nothing_added_in_hse06": "6 of 6", "level_of_that_hole_above_valence_edge_in_hse06_ev": {"mean": 0.69, "standard_deviation": 0.19, "sites": 6}, "cells_found_to_trap_one_electron_stably_with_nothing_added_in_hse06": "1 of 6"}, "run_times": ["a batch of r²SCAN relaxations in our DFT code, 95 runs (105 atoms): 10 to 601 s each on 16 vCPUs (AMD EPYC, Intel Xeon).", "a batch of r²SCAN single points in our DFT code, 6 runs (105 atoms): 8 to 11 s each on 16 vCPUs (AMD EPYC).", "a batch of HSE06 relaxations in our DFT code, 33 runs (105 atoms): 53 to 1,411 s each on 16 vCPUs (AMD EPYC).", "a batch of HSE06 single points in our DFT code, 10 runs (105 atoms): 19 to 372 s each on 16 vCPUs (AMD EPYC)."]}